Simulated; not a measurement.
{"formula": "MgHg2S3", "space_group": "Cmc2_1", "property": "point defect", "of": {"defect": "Fe on Mg's site"}, "method": {"name": "HSE06 supercell at one k-point, with the atoms held where r²SCAN+rVV10 left them after a search in PBEsol, and corrected for its size", "program": "VASP 6.6.1, with our DFT code for the band gap and the permittivities, and pydefect 0.10.1 for the correction", "known_error": "Twelve levels of V to Ni in five semiconductors, none an oxide or halide, lay 0.2 eV too near the valence band on average and up to 0.75."}, "notes": ["Charges from +4 to −2 were calculated, in a supercell of 48 atoms whose images lie 9.8 Å apart. There, at one mean-value k-point, away from Γ, VASP relaxed 35 defect structures with PBEsol, and then, with r²SCAN+rVV10, the best at each charge that the defect held. A relaxation stops, often at its first step in the second functional, once it is predicted to gain under 4 meV more in the first or 8 meV in the second, and that gain is counted. One that runs out of steps may have up to 50 meV left. The size correction (after Kumagai and Oba) uses a static permittivity of 12.3 to 14.3 by axis.", "Where Fe has a partly filled d or f shell, its levels are less sure, since its structures and spins come from semilocal functionals, and a hybrid too can misplace such a shell.", "An electron that might trap itself beside it wasn't sought. Only the nearest neighbours are listed, so longer bonds may be left out.", "The remaining notes are on the crystal's structure and ground state.", "Without spin–orbit coupling, a narrow gap in r²SCAN+rVV10 of a compound of Sb, Te, Hg or Tl can be too wide as well as too narrow."], "structure": {"cell": {"a": 12.297, "b": 7.113, "c": 6.719}, "sites": [["Mg", "4a", 0, 0.1656, 0], ["Hg", "8b", 0.1652, 0.3282, 0.4989], ["S", "4a", 0, 0.1514, 0.3625], ["S", "8b", 0.1608, 0.3306, 0.8799]], "relaxed_in": "r²SCAN+rVV10", "starting_structure": "a calculated one from the Alexandria database"}, "values": {"host_band_gap_eV": 1.75, "stable_charges": [1, 0], "transition_levels": [{"charges": "+1/0", "above_valence_band_eV": 0.86, "below_conduction_band_eV": 0.89}]}, "ground_state": {"method": "r²SCAN+rVV10", "program": "our DFT code", "energy_above_hull_meV_per_atom": 53, "magnetic_order": "none"}, "notes_on_the_results": {"notes": ["VASP then ran HSE06 on four of the defect's structures and on the perfect cell, with the atoms held. Those are the states that were stable in r²SCAN or might become so, with any other spin that lay lowest in PBEsol but that neither of the two could hold, and the hybrid hasn't tested any other charge. The valence-band top is the perfect cell's highest level, moved by r²SCAN's step from its k-point to the true top, and the gap of 1.8 eV is HSE06's by our DFT code. These values leave out spin–orbit coupling, which narrows the ground state's gap by 0.03 eV.", "As the Fermi level rises through the gap, the defect's charge goes from +1 to 0. (+1/0) lies 0.86 eV above the valence-band top and 0.89 eV below the conduction-band bottom. No negative state was found to be stable in the gap.", "Counting from the valence-band top, the study from r²SCAN+rVV10's energies, in the same gap, has (+1/0) at 1.26 eV.", "At a charge of 0, with four unpaired electrons and 95% of the atoms' spin on one Fe, it has 4 S at 2.31 to 2.34 Å, where Mg had 4 S at 2.44 Å. At a charge of +1, with five unpaired electrons and 86% of the atoms' spin on one Fe, it has 4 S at 2.29 Å, where Mg had 4 S at 2.44 Å.", "In HSE06 some of the charge is in a band at a charge of +4 and −1, so those are left out."]}, "run_times": {"this_property": ["Our DFT code, r²SCAN single point, 2 runs (12 atoms): 12 s (36 k-points) and 14 s (128 k-points) on 4 vCPUs (AMD EPYC).", "Our DFT code, r²SCAN single point with band energies, 2 runs (12 atoms, 36 k-points): 11 s (bands at 4 k-points) and 29 s (bands at 57 k-points) on 4 vCPUs (AMD EPYC).", "Our DFT code, HSE06 single point (12 atoms, 64 k-points): 79 s on 16 vCPUs (AMD EPYC).", "Our DFT code, r²SCAN single point with band energies (12 atoms, 64 k-points, bands at 4 k-points): 18 s on 4 vCPUs (AMD EPYC).", "Our DFT code, r²SCAN DFPT Γ-point phonons, permittivity and Born charges with their ground state (12 atoms, 96 k-points, 288-point k-mesh for the density and further k-points of its own for the field's response): 2.7 min on 16 vCPUs (AMD EPYC).", "pydefect, finite-size charge corrections, 43 runs: 2 to 3 s each on 4 vCPUs, summing to 94 s.", "Its runs, timed or not, include those on the perfect crystal, and the semilocal search for the defect's structures."]}}